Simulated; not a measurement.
{"formula": "K2AcBiS4", "space_group": "P2/m", "property": "refractive index and optical absorption", "method": {"name": "r²SCAN with spin–orbit coupling, by independent particles, with the shift that would give HSE06's gap without the coupling, and without excitons, local fields or phonons", "program": "dft", "known_error": "In our tests it missed 15 measured gaps of compounds of Tl, Pb or Bi by 0.4 eV on average, mostly too low, and eight refractive indices were 4% too high."}, "notes": ["Each transition is smeared by 0.1 eV, which limits how well an onset is placed.", "The remaining notes are on the crystal's structure and ground state.", "Without spin–orbit coupling, the gap in r²SCAN+rVV10 of a compound of Pb, Bi or Po can be far wider than the real one, as it is in PbTe and Bi₂Te₃.", "With spin–orbit coupling a gap in r²SCAN+rVV10 is usually too narrow, so it needn't be nearer the real one than the gap without."], "structure": {"cell": {"a": 7.362, "b": 4.267, "c": 7.721, "beta": 108.59}, "sites": [["K", "1a", 0, 0, 0], ["K", "1e", 0.5, 0.5, 0], ["Bi", "1f", 0, 0.5, 0.5], ["Ac", "1g", 0.5, 0, 0.5], ["S", "2m", 0.2282, 0, 0.7145], ["S", "2n", 0.2496, 0.5, 0.2815]], "relaxed_in": "r²SCAN+rVV10", "starting_structure": "a calculated one from the Alexandria database"}, "values": {"refractive_index_at_long_wavelengths": 2.45, "electronic_permittivity": 6.01, "refractive_index_at_589_nm": 2.74, "refractive_index_at_589_nm_by_polarisation": {"nearly perpendicular to the ab plane": 2.54, "at 3° from a": 2.77, "along b": 2.89}, "birefringence_at_long_wavelengths": 0.217, "birefringence_at_589_nm": 0.352, "abbe_number": null, "onset_of_direct_absorption_at_1_per_μm_eV": 2.45, "onset_above_band_gap_eV": 0.21, "onset_of_direct_absorption_at_10_per_μm_eV": 2.83, "direct_absorption_at_589_nm_per_μm": 0, "efficiency_of_an_ideal_solar_cell_0.5_μm_thick_by_direct_absorption_percent": 12.1}, "ground_state": {"method": "r²SCAN+rVV10", "program": "dft", "energy_above_hull_meV_per_atom": 8, "magnetic_order": "none"}, "notes_on_the_results": {"notes": ["Every transition is moved up by 0.37 eV, which without the coupling would make the least direct gap 2.87 eV, as in HSE06. The coupling narrows r²SCAN's least direct gap by 0.47 eV, to 2.04 eV, which the shift makes 2.40 eV. It narrows r²SCAN's band gap by 0.45 eV, and the same change turns the 2.69 eV in HSE06 into 2.24 eV.", "Some polarisation reaches 1 per μm at 2.40 eV, and at 2.55 eV all of them do, a spread of 0.15 eV. The first polarisation lies perpendicular to the bc plane and the last along c, 88° apart.", "Up to 9 eV, the mean ε₂, smoothed by 0.1 eV, has 5 peaks, of which the lowest in energy and the most prominent are 7.2 at 3.3 eV, 9.0 at 4.9 eV, 8.7 at 5.4 eV and 5.4 at 7.9 eV.", "The mean index rises by 0.3887 from 656 to 486 nm, for an Abbe number of 4.5, which doesn't count, since the crystal absorbs at or near those wavelengths.", "Sunlight (AM1.5G) offers 10.0 mA/cm² above the band gap of 2.24 eV, of which a film 500 nm thick on a mirror, with no reflection at its front, absorbs 6.8 by direct transitions. With only the radiative loss of a perfect absorber with that gap, a film's efficiency would be 12.1%.", "Without the coupling, by the same functional and shift, absorption would reach 1 per μm at 2.98 eV, which is 0.29 eV above its band gap of 2.69 eV; the spread between polarisations would be 0.35 eV; the index at 589 nm would be 2.57; the Abbe number would be 9.5; a film's efficiency would be 4.5%."]}, "run_times": {"this_property": ["r²SCAN single point, 2 runs (8 atoms): 12 s (48 k-points) and 49 s (168 k-points) on 4 vCPUs (Intel Xeon).", "r²SCAN single point with band energies, 3 runs (8 atoms, 48 k-points): from 10 s (bands at 35 k-points) to 59 s (bands at 110 k-points) on 4 vCPUs, summing to 94 s.", "HSE06 single point with band energies (8 atoms, 48 k-points, bands at 7 k-points): 38 s on 16 vCPUs (Intel Xeon).", "r²SCAN+SOC single point with band energies (8 atoms, 48 k-points, with a search for the band edges over many further k-points): 3.7 min on 16 vCPUs (Intel Xeon).", "r²SCAN+SOC single point with independent-particle optics (8 atoms, 72 k-points, 1,944-point k-mesh for the optics, 108 empty bands): 47 min on 16 vCPUs (Intel Xeon).", "r²SCAN single point with independent-particle optics (8 atoms, 72 k-points, 1,944-point k-mesh for the optics, 54 empty bands): 2.1 min on 16 vCPUs (Intel Xeon).", "r²SCAN single point with independent-particle optics (8 atoms, 80 k-points, 54 empty bands, k·p interpolation between the k-points): 10 min on 4 vCPUs (Intel Xeon).", "Together these used 15 vCPU-hours."]}}